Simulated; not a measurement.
{"formula": "MnGa2AlS6", "space_group": "C2/c", "property": "band gap", "method": {"name": "HSE06, without phonons or spin–orbit coupling", "program": "dft", "known_error": "In our tests on 44 magnetic insulators of 3d metals, HSE06 missed the measured gap, mostly an edge of absorption, by 0.7 eV on average, and was usually too wide."}, "notes": ["Whether the gap is direct is judged in the zone of the magnetic cell, which is twice as large as the crystal's primitive cell and folds its bands.", "HSE06 can hold up moments and open a false gap in a compound that is really a metal, as many with one d electron or a mixed valence are.", "The remaining notes are on the crystal's structure and ground state.", "r²SCAN can choose the wrong magnetic order, or give one to a crystal that really has none."], "structure": {"cell": {"a": 11.513, "b": 10.565, "c": 6.351, "beta": 97.59}, "sites": [["Mn", "4e", 0, 0.0895, 0.25], ["Ga", "8f", 0.1827, 0.4074, 0.2937], ["Al", "4e", 0, 0.7428, 0.25], ["S", "8f", 0.1138, 0.0858, 0.6346], ["S", "8f", 0.1185, 0.2364, 0.098], ["S", "8f", 0.1281, 0.4089, 0.6247]], "relaxed_in": "r²SCAN", "starting_structure": "a calculated one from the Alexandria database"}, "values": {"band_gap_eV": 0.9, "gap_type": "indirect", "least_direct_gap_eV": 1.0}, "ground_state": {"method": "r²SCAN", "program": "dft", "energy_above_hull_meV_per_atom": 66, "band_gap_eV": 0.34, "magnetic_order": "antiferromagnetic"}, "run_times": {"this_property": ["HSE06 single point with band energies, 2 runs (40 atoms, 12 k-points, bands at 7 k-points, spin-polarised): 80 to 82 s each on 32 vCPUs (AMD EPYC).", "PBEsol+U single point, 2 runs (40 atoms, 4 k-points, spin-polarised): 12 to 14 s each on 4 vCPUs (AMD EPYC).", "PBEsol+U search for the lowest filling of the orbitals (40 atoms, 4 k-points, spin-polarised, light settings): 72 s on 4 vCPUs (AMD EPYC).", "Together these used 93 vCPU-minutes."]}}